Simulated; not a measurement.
{"formula": "Y4RhSn8", "space_group": "Pmm2", "property": "relaxed structure and formation energy", "method": {"name": "r²SCAN", "program": "dft", "known_error": "On alloys and other crystals with few anions or none in our tests, it missed measured formation enthalpies by 0.05 eV per atom and volumes by 1.5% on average. Its competing phases and elements may have used any of our builds. Put on one zero, their energies agreed within 0.13 meV per atom in nine of ten, but about one magnetic run in fifty ended in another state."}, "notes": ["A learned potential took the relaxation's first steps, and DFT finished it. No distortion of lower symmetry was looked for, except any that an order of spins or orbitals brings, so the crystal may be unstable against one.", "The values with spin–orbit coupling rest on a further run, with no atom moved. All the others leave it out.", "The hull is built from a list of measured and predicted phases of these elements, in the same method. Most of those were relaxed by a learned potential and then loosely by DFT, which in a few left the potential's cell as it was.", "In our tests the cohesive energies of 22 transition metals missed by 0.4 eV per atom on average, and a compound carries its elements' errors in proportion.", "The states at the Fermi level are averaged over about 0.1 eV.", "A label such as Y1 counts that element's sites, in the structure's order.", "The formation energy is relative to hcp Y (ferromagnetic in r²SCAN, unlike the real metal; the moments lower that metal by about 40 meV per Y atom), fcc Rh and grey Sn.", "Our list of phases has no other structure of this formula, so none was compared.", "r²SCAN puts grey tin, the reference for Sn, about 0.1 eV per atom too far below white tin, the metal (against the real difference in Mehl et al., arXiv:2010.07168). So a metal's formation energy can be about 0.1 eV too high for each Sn atom, as our fit to measured intermetallics also finds, with a wide scatter. That changes its energy above the hull only where elemental Sn is a competing phase."], "values": {"formation_energy_eV_per_atom": -0.645, "energy_above_hull_meV_per_atom": 34, "cohesive_energy_eV_per_atom": 4.34, "band_gap_eV": 0.0, "states_at_fermi_level_per_eV_per_atom": 0.42, "unenhanced_sommerfeld_coefficient_mJ_per_K2_per_mol_of_atoms": 1.0, "density_g_per_cm3": 7.07, "volume_Å3_per_atom": 25.44, "magnetic_order": "none", "formation_energy_with_spin_orbit_eV_per_atom": -0.645, "band_gap_with_spin_orbit_eV": 0.0, "states_at_fermi_level_with_spin_orbit_per_eV_per_atom": 0.42, "dimensions_of_bonding": 3, "is_polar": true, "nearest_neighbours_Å": {"Rh–Sn": 2.54, "Sn–Sn": 2.92, "Y–Sn": 3.17}, "neighbours": {"Y1, Y2 and Y3": "10 Sn at 3.17 to 3.52 Å", "Y4": "10 Sn at 3.33 to 3.81 Å and 4 Rh at 3.40 Å", "Rh": "5 Sn (1 at 2.54, 2 at 2.59 and 2 at 2.60 Å) and 4 Y at 3.40 Å", "Sn1 and Sn8": "4 Sn at 3.12 Å and 4 Y at 3.29 to 3.33 Å", "Sn2": "1 Rh at 2.54 Å, 2 Sn at 2.92 Å and 6 Y at 3.33 Å", "Sn3 and Sn7": "2 Sn at 2.98 Å and 6 Y at 3.18 to 3.52 Å", "Sn4 and Sn6": "2 Rh at 2.59 to 2.60 Å (115 to 117° apart), 4 Sn at 3.12 Å and 4 Y at 3.18 to 3.53 Å", "Sn5": "2 Sn at 2.92 Å and 6 Y (4 at 3.17 and 2 at 3.81 Å) [4 more Sn at 3.73 to 3.78 Å]"}, "lowest_mixture_of_other_formulas": [{"formula": "YSn2", "space_group": "Cmcm", "share_of_atoms": 0.692, "formation_energy_eV_per_atom": -0.639, "structure_is_from": "the Materials Project"}, {"formula": "Y2Rh3Sn5", "space_group": "Cmc2_1", "share_of_atoms": 0.256, "formation_energy_eV_per_atom": -0.755, "structure_is_from": "the Materials Project"}, {"formula": "YSn", "space_group": "Cmcm", "share_of_atoms": 0.051, "formation_energy_eV_per_atom": -0.853, "structure_is_by_analogy": true}], "energy_above_that_mixture_meV_per_atom": 34}, "structure": {"cell": {"a": 4.381, "b": 4.431, "c": 17.034}, "sites": [["Y", "1a", 0, 0, 0], ["Y", "1b", 0, 0.5, 0.4884], ["Y", "1c", 0.5, 0, 0.1983], ["Y", "1d", 0.5, 0.5, 0.7033], ["Rh", "1a", 0, 0, 0.7832], ["Sn", "1a", 0, 0, 0.3442], ["Sn", "1a", 0, 0, 0.6342], ["Sn", "1b", 0, 0.5, 0.1609], ["Sn", "1b", 0, 0.5, 0.8632], ["Sn", "1c", 0.5, 0, 0.5213], ["Sn", "1c", 0.5, 0, 0.8648], ["Sn", "1d", 0.5, 0.5, 0.0423], ["Sn", "1d", 0.5, 0.5, 0.3411]], "relaxed_in": "r²SCAN", "before_relaxation": {"source": "a calculated one from the Alexandria database", "space_group": "Pmm2", "cell": {"a": 4.42, "b": 4.461, "c": 16.888}, "sites": [["Y", "1a", 0, 0, 0], ["Y", "1b", 0, 0.5, 0.4855], ["Y", "1c", 0.5, 0, 0.1935], ["Y", "1d", 0.5, 0.5, 0.6991], ["Rh", "1a", 0, 0, 0.7808], ["Sn", "1a", 0, 0, 0.3403], ["Sn", "1a", 0, 0, 0.6295], ["Sn", "1b", 0, 0.5, 0.1614], ["Sn", "1b", 0, 0.5, 0.8626], ["Sn", "1c", 0.5, 0, 0.5129], ["Sn", "1c", 0.5, 0, 0.8637], ["Sn", "1d", 0.5, 0.5, 0.038], ["Sn", "1d", 0.5, 0.5, 0.3378]]}}, "notes_on_the_results": {"notes": ["No lower state came from starting with parallel spins."]}, "run_times": {"relaxation_and_ground_state": ["The learned potential PET-MAD, first guess at the structure, which DFT may not use (13 atoms): 12 s on 4 vCPUs (Intel Xeon).", "r²SCAN single point, 4 runs (13 atoms): from 22 s (98 k-points, light settings) to 57 s (98 k-points, spin-polarised, light settings) on 4 vCPUs (AMD EPYC), summing to 2.6 min.", "r²SCAN single point (13 atoms, 256 k-points): 18 s on 16 vCPUs (AMD EPYC).", "r²SCAN relaxation, 2 runs (13 atoms, 5 steps): 34 s (140 k-points) and 36 s (256 k-points) on 16 vCPUs (AMD EPYC).", "r²SCAN single point with band energies (13 atoms, 160 k-points, bands at 160 k-points): 36 s on 16 vCPUs (AMD EPYC).", "r²SCAN single point with density of states (13 atoms, 96 k-points, 768-point k-mesh for the density of states): 25 s on 16 vCPUs (AMD EPYC).", "r²SCAN+SOC single point with density of states (13 atoms, 96 k-points, 768-point k-mesh for the density of states): 1.7 min on 16 vCPUs (AMD EPYC).", "Together these used 78 vCPU-minutes."]}}